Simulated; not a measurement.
{"formula": "NiMnNp2S5", "space_group": "Cmc2_1", "property": "relaxed structure and formation energy", "method": {"name": "r²SCAN", "program": "dft", "known_error": "On compounds of Pa to Cm in our tests, with or without rVV10, it missed over 50 measured formation enthalpies by 0.07 to 0.08 eV per atom and 147 volumes by 2.2% on average."}, "notes": ["A learned potential took the relaxation's first steps, and DFT finished it. No distortion of lower symmetry was looked for, except any that an order of spins or orbitals brings, so the crystal may be unstable against one.", "The values with spin–orbit coupling rest on a further run, with no atom moved and the spins started along c. All the others leave it out. With Pa to Cm we haven't tested the coupling's effect on the formation energy against measurement, and it can differ much between functionals and between programs.", "The hull is built from a list of measured and predicted phases of these elements, in the same method. Most of those were relaxed by a learned potential and then loosely by DFT, which in a few left the potential's cell as it was.", "In our tests the cohesive energies of 22 transition metals missed by 0.4 eV per atom on average, and a compound carries its elements' errors in proportion.", "In our tests the cohesive energies of Th to Cm missed by up to 1 eV per atom.", "A label such as Np1 counts that element's sites, in the structure's order.", "Our list of phases has no other structure of this formula, so none was compared.", "A partly filled 5f shell has several states in r²SCAN, and a calculation can end in one that is up to 0.1 eV per atom above the lowest, with another gap and another ranking of the magnetic orders.", "The moments on neptunium are the spins alone, without the orbital moment, which opposes the spin and is usually as large or larger. The real moments on neptunium, and their order, may be quite different, or they may vanish.", "Neptunium has no stable isotope, so this crystal is radioactive.", "Without a U, r²SCAN can turn an insulating sulfide or selenide with moments into a metal, as r²SCAN did GaV₄S₈ in our tests, though most such metals had no gap in HSE06 either.", "r²SCAN can give a metal moments that are too large, or that the real one lacks, and can choose the wrong order."], "caution": "Some of these results are doubtful; see the notes after them.", "values": {"formation_energy_eV_per_atom": -1.523, "energy_above_hull_meV_per_atom": 53, "cohesive_energy_eV_per_atom": 5.01, "band_gap_eV": 0.0, "states_at_fermi_level_per_eV_per_atom": 0.3, "unenhanced_sommerfeld_coefficient_mJ_per_K2_per_mol_of_atoms": 0.7, "density_g_per_cm3": 7.12, "volume_Å3_per_atom": 19.39, "magnetic_order": "ferrimagnetic", "kind_of_order_is_decided_in_this_method": false, "net_moment_μB_per_formula_unit": 11.0, "formation_energy_with_spin_orbit_eV_per_atom": -1.465, "band_gap_with_spin_orbit_eV": 0.0, "states_at_fermi_level_with_spin_orbit_per_eV_per_atom": 0.58, "dimensions_of_bonding": 3, "is_polar": true, "nearest_neighbours_Å": {"Ni–S": 2.22, "Mn–S": 2.52, "Np–S": 2.83}, "neighbours": {"Ni": "4 S (1 at 2.22, 1 at 2.23 and 2 at 2.28 Å) and 2 Mn at 2.84 Å [NiS₄, with angles of 93, 104, 114 and 118°]", "Mn": "6 S at 2.52 to 2.74 Å and 2 Ni at 2.84 Å [MnS₆ octahedron, angles 83 to 96°]", "Np1": "8 S at 2.84 to 3.02 Å", "Np2": "8 S at 2.83 to 3.04 Å", "S1": "1 Ni at 2.22 Å and 4 Np (2 at 2.83 and 2 at 2.84 Å)", "S2": "1 Mn at 2.52 Å and 4 Np (2 at 2.87 and 2 at 2.88 Å)", "S3": "2 Mn at 2.56 Å (96° apart) and 3 Np (1 at 2.91 and 2 at 2.94 Å)", "S4": "1 Ni at 2.23 Å, 2 Mn at 2.74 Å and 3 Np (2 at 2.88 and 1 at 3.04 Å)", "S5": "2 Ni at 2.28 Å (114° apart), 1 Mn at 2.57 Å and 2 Np at 3.02 and 3.04 Å"}, "shortest_distances_of_other_pairs_Å": {"Ni–Np": 3.48, "Mn–Np": 3.7, "Ni–Ni": 3.82, "Mn–Mn": 3.82, "Np–Np": 3.82}, "lowest_mixture_of_other_formulas": [{"formula": "Np3S5", "space_group": "Pnma", "share_of_atoms": 0.593, "formation_energy_eV_per_atom": -2.105, "structure_is_from": "the Materials Project"}, {"formula": "MnS", "space_group": "F-43m", "share_of_atoms": 0.222, "formation_energy_eV_per_atom": -1.12, "structure_is_from": "the Materials Project"}, {"formula": "Ni3S2", "space_group": "R32", "share_of_atoms": 0.185, "formation_energy_eV_per_atom": -0.432, "structure_is_from": "the Materials Project"}], "energy_above_that_mixture_meV_per_atom": 53}, "structure": {"cell": {"a": 3.821, "b": 15.985, "c": 11.428}, "sites": [["Ni", "4a", 0, 0.0659, 0], ["Mn", "4a", 0, 0.3198, 0.4085], ["Np", "4a", 0, 0.3755, 0.7412], ["Np", "4a", 0, 0.3834, 0.0974], ["S", "4a", 0, 0.0023, 0.1727], ["S", "4a", 0, 0.1625, 0.4217], ["S", "4a", 0, 0.194, 0.7604], ["S", "4a", 0, 0.1933, 0.0794], ["S", "4a", 0, 0.4804, 0.4123]], "relaxed_in": "r²SCAN", "before_relaxation": {"source": "a calculated one from the Alexandria database", "left_out_as_compressed": true, "compared_with": "the relaxed cell, which is over 3% larger"}}, "notes_on_the_results": {"notes": ["The states at the Fermi level are averaged over about 0.1 eV. Its bands overlap so little that this average may be what gives it most of them, so they and the Sommerfeld coefficient are only rough.", "Through its 4 S, Ni shares edges with 2 Mn and 4 Np, and corners with 2 Ni (Ni–S–Ni 114°) and 3 Np. Through its 6 S, Mn shares edges with 2 Ni, 2 Mn and 6 Np, and corners with 6 Np. Through its 8 S, Np1 shares faces with 3 Np, edges with 2 Ni, 3 Mn and 3 Np, and corners with 2 Ni, 3 Mn and 4 Np. Through its 8 S, Np2 shares faces with 3 Np, edges with 2 Ni, 3 Mn and 3 Np, and corners with 1 Ni, 3 Mn and 4 Np.", "The formation energy is relative to ferromagnetic fcc Ni, antiferromagnetic δ-Mn (lower in r²SCAN than its usual form), α-Np and orthorhombic S₈.", "The MnS in the mixture lies 45 meV per atom below its usual form, which is in space group Fm-3m (COD 9008675).", "The magnetic order is undecided, since the lowest states are too close to rank with confidence.", "It has no gap, as the valence and conduction bands overlap, by at least 0.04 eV. r²SCAN puts the filled 5f levels of neptunium too high and the empty ones too low, which can close a gap, and then makes its magnetic order unreliable.", "With spin–orbit coupling it has no gap, as the valence and conduction bands, of both spins together, overlap by at least 0.20 eV. Without it there is none, as they overlap by at least 0.04 eV. The two overlaps come from different k-points, so a change in them needn't all be the coupling's. Spin–orbit coupling's change in the states at the Fermi level is so large that it may come from a sharp peak in the density of states, and is then unreliable."]}, "run_times": {"relaxation_and_ground_state": ["The learned potential PET-OMat, first guess at the structure, which DFT may not use (18 atoms): 9 s on 4 vCPUs (AMD EPYC).", "r²SCAN single point (18 atoms, 40 k-points, spin-polarised): 7.2 min on 4 vCPUs (Intel Xeon).", "r²SCAN single point, 46 runs (spin-polarised): from 88 s (18 atoms, 120 k-points, light settings) to 59 min (36 atoms, 72 k-points, light settings) on 16 vCPUs (Intel Xeon), summing to 12 h.", "r²SCAN single point (72 atoms, 36 k-points, spin-polarised, light settings): 54 min on 32 vCPUs (Intel Xeon).", "r²SCAN relaxation (18 atoms, 144 k-points, spin-polarised, 12 steps): 20 min on 16 vCPUs (Intel Xeon).", "r²SCAN relaxation, 4 runs (spin-polarised): from 25 min (18 atoms, 120 k-points, 7 steps) to 2.0 h (36 atoms, 60 k-points, 8 steps) on 32 vCPUs (Intel Xeon), summing to 3.4 h.", "r²SCAN single point, with its SCF unconverged, 3 runs (spin-polarised, light settings): from 15 min (36 atoms, 72 k-points) to 20 min (72 atoms, 36 k-points) on 16 vCPUs (Intel Xeon), summing to 53 min.", "r²SCAN relaxation, with its SCF unconverged, 4 runs (spin-polarised): from 3.5 min (18 atoms, 120 k-points) to 16 min (36 atoms, 60 k-points) on 16 vCPUs, summing to 27 min.", "r²SCAN single point with band energies, 4 runs (18 atoms, 324 k-points, spin-polarised): from 16 min (bands at 10 k-points) to 21 min (bands at 16 k-points) on 16 vCPUs, summing to 73 min.", "r²SCAN single point with density of states (18 atoms, 81 k-points, 648-point k-mesh for the density of states, spin-polarised): 11 min on 16 vCPUs (Intel Xeon).", "r²SCAN+SOC single point with density of states (18 atoms, 81 k-points, 648-point k-mesh for the density of states): 31 min on 16 vCPUs (Intel Xeon).", "r²SCAN+SOC single point with band energies (18 atoms, 81 k-points, bands at 15 k-points): 16 min on 16 vCPUs (Intel Xeon).", "Together these used 395 vCPU-hours."]}}